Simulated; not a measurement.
{"formula": "Mg2OS", "space_group": "Pmmn", "property": "Seebeck coefficient against doping and temperature", "of": {"carriers": "holes"}, "method": {"name": "Boltzmann equation at a constant relaxation time, on HSE06's bands with spin–orbit coupling, as our own script fitted them to its levels and r²SCAN's", "program": "The DFT code and BoltzTraP2 26.3.1", "known_error": "In our only tests with gaps over 1 eV in r²SCAN, on three oxides and TiCoSb, whose gaps reach 2.2 eV, it fell short of all 14 measured coefficients, typically by a third."}, "notes": ["BoltzTraP2 interpolated the bands from 445 k-points that symmetry leaves distinct, and misses further points near the edges by about 1 meV.", "Each mass is that of one parabolic band with as many holes and the same conductivity or Seebeck coefficient.", "While one sign of carrier conducts, the coefficient depends on how the relaxation time changes with energy, and not on its length. The second set of values has scattering in proportion to the density of states, which in doped crystals missed measurements by more, nearly always falling short, and sometimes had the wrong sign.", "The highest power factor is sought among the dopings of 10¹⁷ to 10²¹ per cm³ that give the coefficient the carriers' own sign, and leave the Fermi level within 0.5 eV of the gap.", "Doping only moves the Fermi level in the static crystal's bands, which is crude at 10²¹ per cm³. Phonon drag and polarons are left out, and whether the crystal can be so doped or so heated isn't calculated.", "The remaining notes are on the crystal's structure and ground state.", "The gap in r²SCAN is typically 20 to 30% too narrow, by our tests."], "caution": "Some of these results are doubtful; see the notes after them.", "structure": {"origin_choice": 2, "cell": {"a": 3.526, "b": 3.994, "c": 7.872}, "sites": [["Mg", "2a", 0.25, 0.25, 0.1596], ["Mg", "2b", 0.25, 0.75, 0.4419], ["O", "2a", 0.25, 0.25, 0.4185], ["S", "2a", 0.25, 0.25, 0.8363]], "relaxed_in": "r²SCAN", "starting_structure": "a calculated one from the Alexandria database"}, "values": {"net_doping_per_cm3": [1e+18, 1e+19, 1e+20, 1e+21], "seebeck_coefficient_microvolt_per_K": {"300 K": [613, 415, 217, 48], "600 K": [673, 474, 276, 88], "900 K": [707, 509, 310, 116]}, "seebeck_coefficient_with_scattering_by_density_of_states_microvolt_per_K": {"300 K": [603, 405, 210, 45], "600 K": [666, 468, 270, 81], "900 K": [698, 499, 301, 103]}, "seebeck_coefficient_by_axis_microvolt_per_K": {"a": {"300 K": [613, 415, 217, 48], "600 K": [673, 474, 276, 88], "900 K": [707, 509, 310, 116]}, "b": {"300 K": [616, 418, 220, 50], "600 K": [676, 478, 279, 89], "900 K": [712, 514, 316, 124]}, "c": {"300 K": [586, 388, 194, 29], "600 K": [650, 452, 255, 85], "900 K": [722, 525, 330, 195]}}, "conductivity_over_relaxation_time_1e18_per_ohm_m_s": {"300 K": [0.038, 0.38, 3.8, 35], "600 K": [0.037, 0.37, 3.7, 35], "900 K": [0.036, 0.35, 3.5, 33]}, "conductivity_over_relaxation_time_by_axis_1e18_per_ohm_m_s": {"a": {"300 K": [0.11, 1.1, 11, 100], "600 K": [0.11, 1.1, 11, 100], "900 K": [0.1, 1.0, 10, 96]}, "b": {"300 K": [0.0044, 0.044, 0.44, 4.4], "600 K": [0.0044, 0.044, 0.44, 4.3], "900 K": [0.0043, 0.043, 0.43, 4.2]}, "c": {"300 K": [0.00057, 0.0057, 0.053, 0.34], "600 K": [0.00045, 0.0045, 0.044, 0.33], "900 K": [0.00042, 0.0042, 0.041, 0.39]}}, "fermi_level_below_the_valence_band_top_eV": {"300 K": [-0.13, -0.07, 0.0, 0.15], "600 K": [-0.3, -0.18, -0.05, 0.15], "900 K": [-0.48, -0.3, -0.12, 0.14]}, "conductivity_mass_in_electron_masses": {"300 K": [0.74, 0.74, 0.74, 0.8], "600 K": [0.77, 0.77, 0.77, 0.81], "900 K": [0.79, 0.79, 0.8, 0.84]}, "seebeck_mass_in_electron_masses": {"300 K": [2.5, 2.5, 2.4, 1.6], "600 K": [2.0, 2.0, 2.0, 1.5], "900 K": [1.7, 1.7, 1.7, 1.4]}, "highest_power_factor_over_relaxation_time_1e10_W_per_m_K2_s": {"300 K": 19, "600 K": 36, "900 K": 52}, "doping_at_that_power_factor_per_cm3": {"300 K": 2e+20, "600 K": 4e+20, "900 K": 5e+20}, "seebeck_coefficient_at_that_power_factor_microvolt_per_K": {"300 K": 168, "600 K": 169, "900 K": 173}, "gap_of_these_bands_eV": 4.36}, "ground_state": {"method": "r²SCAN", "program": "dft", "energy_above_hull_meV_per_atom": 68, "magnetic_order": "none"}, "notes_on_the_results": {"notes": ["The bands are r²SCAN's, corrected by a fit to HSE06's own levels at 61 k-points. Near the edges the fit misses a point that is left out of it by about 1 meV, on average.", "The bands have a gap of 4.36 eV, against a gap of 3.94 eV in r²SCAN with spin–orbit coupling.", "Within 0.3 eV of their top, the valence bands have maxima at the zone-boundary point k = (0, 0, 0.5) (one valley). Here k is in the reciprocal axes of the conventional cell. Valleys with a barrier of under 15 meV between them count as one.", "The values without an axis are for grains of all orientations side by side. It can conduct under 5% as well along b and along c as it does at best, so the coefficient there is of little use."]}, "run_times": {"this_property": ["r²SCAN+SOC single point with band energies, 4 runs (8 atoms, 80 k-points): from 9 s (bands at 72 k-points) to 15 s (bands at 151 k-points) on 16 vCPUs (AMD EPYC), summing to 46 s.", "r²SCAN+SOC single point with band energies (8 atoms, 80 k-points, bands at 22 k-points): 14 s on 4 vCPUs (AMD EPYC).", "Gaussian-process model of a hybrid's correction to the bands, 3 runs: 1 to 2 s each on 4 vCPUs (AMD EPYC), summing to 4 s.", "HSE06+SOC single point with band energies, 2 runs (8 atoms, 64 k-points, light settings): 46 s (bands at 17 k-points) and 54 s (bands at 22 k-points) on 16 vCPUs (AMD EPYC).", "BoltzTraP2, band interpolation and Boltzmann transport (8 atoms, 6 bands, 445 irreducible k-points): 5 s on 4 vCPUs (AMD EPYC).", "BoltzTraP2, band interpolation and search for valleys (8 atoms, 6 bands, 445 irreducible k-points): 3 s on 4 vCPUs (AMD EPYC).", "Together these used 41 vCPU-minutes."]}}